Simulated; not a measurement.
{"formula": "BaMgSbF", "space_group": "P4/nmm", "property": "phonon spectrum", "method": {"name": "harmonic phonons by finite displacements in r²SCAN+rVV10", "program": "The DFT code for the forces and phonopy 4.13 for the interpolation, with our own scripts for the force constants and sums", "known_error": "In our tests of r²SCAN on insulators without moments, the highest optical frequency at Γ, without any longitudinal shift, was typically 1.3% from the measured one (91 crystals) and the entropy at 298 K 1.2% (62), with nine in ten within about 6 and 4%, but one soft polar mode was 30% too low."}, "notes": ["The force constants are from frozen waves at 8 distinct wavevectors, on a superlattice that is at least 12 Å across.", "The LO–TO splitting is from Born charges and ε∞ found by perturbation theory with r²SCAN.", "The optical frequencies at Γ are without the shift of the longitudinal modes.", "The sums over the modes are given whether or not the crystal survives to each temperature, and leave out anharmonicity and thermal expansion.", "An instability between the calculated wavevectors could be missed, as could a weak one to a uniform strain.", "The Debye temperature is that of a Debye spectrum with the same mean frequency, and can lie far from the usual one, which rests on the sound waves.", "The dispersion's lines are in the reciprocal axes of the conventional cell, and run from Γ up to the wave that doubles the primitive cell. A point with * is interpolated, which is least sure for the lowest branches, and can make a real mode imaginary. At ζ = 0 the longitudinal modes have their shift for that direction.", "The values leave out spin–orbit coupling.", "The remaining notes are on the crystal's structure and ground state.", "The gap in r²SCAN+rVV10 is typically 20 to 30% too narrow, by our tests.", "With spin–orbit coupling a gap in r²SCAN+rVV10 is usually too narrow, so it needn't be nearer the real one than the gap without."], "structure": {"origin_choice": 2, "cell": {"a": 4.596, "c": 9.705}, "sites": [["Ba", "2c", 0.25, 0.25, 0.3616], ["Mg", "2a", 0.75, 0.25, 0], ["Sb", "2c", 0.25, 0.25, 0.8225], ["F", "2b", 0.75, 0.25, 0.5]], "relaxed_in": "r²SCAN+rVV10", "starting_structure": "a calculated one, made by putting other elements into a structure from the Materials Project or the Crystallography Open Database and relaxing it with the learned potential PET-OMat"}, "values": {"has_imaginary_modes": false, "highest_frequency_cm-1": 309, "optical_frequencies_at_gamma_cm-1": [68, 68, 73, 82, 82, 103, 103, 107, 131, 200, 201, 201, 205, 205, 207, 226, 226, 228, 262, 262, 292], "highest_longitudinal_frequency_at_gamma_cm-1": 309, "frequencies_at_zone_boundary_cm-1": {"Z": [41, 41, 43, 43, 52, 56, 92, 92, 100, 100, 122, 127, 200, 202, 202, 204, 204, 206, 226, 226, 262, 262, 289, 309], "X": [54, 54, 72, 72, 82, 82, 83, 83, 117, 117, 128, 128, 203, 203, 213, 213, 219, 219, 236, 236, 239, 239, 267, 267], "R": [61, 61, 72, 72, 72, 72, 81, 81, 122, 122, 128, 128, 203, 203, 214, 214, 219, 219, 236, 236, 239, 239, 270, 270], "M": [74, 74, 81, 81, 86, 86, 104, 104, 120, 120, 135, 135, 181, 181, 191, 191, 199, 199, 216, 216, 257, 257, 307, 307], "A": [75, 75, 82, 82, 84, 84, 102, 102, 125, 125, 130, 130, 181, 181, 191, 191, 200, 200, 216, 216, 260, 260, 303, 303]}, "dispersion_cm-1": {"(ζ, 0, 0)": {"ζ = 0": [0, 0, 0, 68, 73, 74, 82, 82, 103, 103, 107, 131, 200, 201, 204, 205, 207, 226, 226, 228, 259, 262, 262, 292], "ζ = 1/8*": [21, 23, 37, 68, 69, 71, 82, 92, 102, 107, 111, 129, 200, 203, 205, 207, 210, 219, 225, 233, 258, 259, 260, 288], "ζ = 1/4*": [40, 46, 60, 63, 72, 73, 81, 97, 108, 114, 116, 126, 201, 205, 206, 211, 214, 221, 222, 236, 244, 256, 260, 281], "ζ = 3/8*": [55, 57, 58, 68, 77, 79, 85, 89, 116, 118, 122, 129, 201, 206, 209, 211, 218, 224, 230, 232, 240, 248, 262, 275], "ζ = 1/2": [54, 54, 72, 72, 82, 82, 83, 83, 117, 117, 128, 128, 203, 203, 213, 213, 219, 219, 236, 236, 239, 239, 267, 267]}, "(ζ, ζ, 0)": {"ζ = 0": [0, 0, 0, 68, 73, 74, 82, 82, 103, 103, 107, 131, 200, 201, 204, 205, 207, 226, 226, 228, 259, 262, 262, 292], "ζ = 1/8*": [32, 33, 48, 65, 71, 72, 89, 92, 104, 108, 114, 127, 197, 201, 202, 209, 216, 216, 222, 236, 252, 258, 264, 287], "ζ = 1/4": [56, 59, 64, 64, 79, 91, 93, 104, 108, 118, 118, 126, 190, 197, 200, 209, 210, 211, 226, 234, 236, 249, 279, 291], "ζ = 3/8*": [63, 69, 75, 79, 84, 88, 103, 106, 115, 123, 127, 130, 184, 193, 196, 197, 199, 203, 214, 219, 251, 258, 298, 300], "ζ = 1/2": [74, 74, 81, 81, 86, 86, 104, 104, 120, 120, 135, 135, 181, 181, 191, 191, 199, 199, 216, 216, 257, 257, 307, 307]}, "(0, 0, ζ)": {"ζ = 0": [0, 0, 0, 68, 68, 82, 82, 91, 103, 103, 107, 131, 200, 201, 201, 205, 205, 207, 226, 226, 262, 262, 288, 309], "ζ = 1/8*": [11, 11, 14, 65, 65, 84, 84, 86, 103, 103, 110, 131, 200, 201, 201, 205, 205, 207, 226, 226, 262, 262, 288, 309], "ζ = 1/4*": [22, 22, 28, 59, 59, 77, 87, 87, 102, 102, 115, 130, 200, 202, 202, 205, 205, 207, 226, 226, 262, 262, 289, 309], "ζ = 3/8*": [32, 32, 41, 51, 51, 66, 90, 90, 100, 100, 120, 128, 200, 202, 202, 205, 205, 206, 226, 226, 262, 262, 289, 309], "ζ = 1/2": [41, 41, 43, 43, 52, 56, 92, 92, 100, 100, 122, 127, 200, 202, 202, 204, 204, 206, 226, 226, 262, 262, 289, 309]}}, "density_of_states": {"bin_width_cm-1": 20, "percent_of_modes": [0, 1, 6, 13, 11, 10, 9, 0, 0, 7, 19, 8, 8, 4, 4, 1]}, "mean_frequency_cm-1": 159, "mean_frequency_by_element_cm-1": {"Ba": 92, "Mg": 225, "Sb": 105, "F": 213}, "debye_temperature_of_the_mean_frequency_K": 304, "widest_gap_cm-1": 46, "branch_groups": [{"branches": 12, "range_cm-1": [0, 135], "kinetic_energy_percent": {"Ba": 48, "Sb": 46}}, {"branches": 12, "range_cm-1": [181, 309], "kinetic_energy_percent": {"F": 48, "Mg": 46}}], "zero_point_energy_meV_per_atom": 29.5, "vibrational_free_energy_meV_per_atom": {"50 K": 29, "100 K": 24, "200 K": 3, "298 K": -29, "600 K": -170, "1000 K": -417}, "vibrational_entropy_J_per_K_mol_atoms": {"50 K": 4.6, "100 K": 13.1, "200 K": 26.7, "298 K": 35.8, "600 K": 52.7, "1000 K": 65.3}, "isochoric_heat_capacity_J_per_K_mol_atoms": {"50 K": 8.3, "100 K": 16.3, "200 K": 22.0, "298 K": 23.5, "600 K": 24.6, "1000 K": 24.8}, "isochoric_specific_heat_at_298_K_J_per_g_K": 0.311, "mean_on_site_force_constant_N_per_m": {"Ba": 80, "Mg": 77, "Sb": 94, "F": 52}, "rms_displacement_along_one_axis_at_298_K_Å": {"Ba": 0.104, "Mg": 0.107, "Sb": 0.098, "F": 0.117}, "rms_displacement_along_one_axis_at_0_K_Å": {"Ba": 0.04, "Mg": 0.059, "Sb": 0.04, "F": 0.067}, "rms_displacement_by_axis_at_298_K_Å": {"Ba": {"c": 0.115, "perpendicular to c": 0.098}, "Mg": {"c": 0.121, "perpendicular to c": 0.1}, "Sb": {"c": 0.104, "perpendicular to c": 0.094}, "F": {"c": 0.12, "perpendicular to c": 0.116}}}, "ground_state": {"method": "r²SCAN+rVV10", "program": "dft", "energy_above_hull_meV_per_atom": 0, "magnetic_order": "none"}, "notes_on_the_results": {"notes": ["The zone's boundary is listed only where a wave doubles the cell. The softest mode there has 83% of its kinetic energy on Ba and 10% on F, and moves the atoms mostly perpendicular to c."]}, "run_times": {"this_property": ["r²SCAN+rVV10 single point, 9 runs (8 atoms, 128 k-points): 13 to 25 s each on 4 vCPUs (AMD EPYC), summing to 3.4 min.", "r²SCAN+rVV10 single point, 24 runs: from 12 s (16 atoms, 64 k-points) to 33 s (32 atoms, 32 k-points) on 16 vCPUs (AMD EPYC), summing to 7.8 min.", "r²SCAN DFPT permittivity and Born charges with their ground state (8 atoms, 72 k-points, 200-point k-mesh for the density and further k-points of its own for the field's response): 1.8 min on 4 vCPUs (AMD EPYC).", "phonopy, phonon spectrum and thermal properties from given force constants (8 atoms): 2 s on 4 vCPUs (AMD EPYC).", "phonopy, phonon density of states from given force constants (8 atoms): 2 s on 4 vCPUs (AMD EPYC).", "phonopy, phonon dispersion from given force constants (8 atoms): 1 s on 4 vCPUs (AMD EPYC).", "Together these used 2.4 vCPU-hours."]}}